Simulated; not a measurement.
{"series": "Capture at the (0/-1) level of B_Ga in zinc-blende GaAs, alone and with a neighbouring defect", "what_changes": "the neighbour", "about": "These values are gathered from the members' own records, and the series may have further members that aren't given here. A pair of members is compared in the methods that have both. The methods disagree on it if two put it in opposite orders, each by more than any stated margin, and it's otherwise too close to tell if one is within that margin. Signs are counted likewise. A percentage is null where the mean size is within the margin. Agreement between methods doesn't show that they're right.", "quantities": [{"quantity": "the level above the valence band, in eV", "methods_and_checks": ["DFT, in supercells of 120 to 224 sites, with the screened hybrid HSE06, r²SCAN with 1/ε∞ of exact exchange (DD-r²SCAN), the middle-range hybrid HISS and plain r²SCAN. Each has its own band edges and its own curves, along the line between the two charges' minima. A small v is a vacancy. HSE06's levels passed their lab check, missing 55 measured ones, mostly in Si, Ge and GaN, by 0.13 eV on average (10% of the gap), while HISS's and r²SCAN's failed it. HSE06's differences within a host missed by 0.14 eV, nearly their own mean size, its only three in oxides were about 0.4 eV too shallow, and no gate oxide or silicon nitride was checked."], "members": [{"member": "B_Ga–v_As", "note": "Its own record has further notes. The search for starts, in HSE06 or r²SCAN, met a state well under its own lowest B_Ga–v_As(-1), at this charge or another, in which the host had rearranged further or another defect had formed. That state wasn't taken as a start.", "HSE06": 0.92, "DD-r²SCAN": 0.93, "r²SCAN": 0.69}, {"member": "B_Ga–v_Ga", "note": "Its own record has further notes. It's outside the gap in r²SCAN.", "HSE06": 0.18, "r²SCAN": 0.0}, {"member": "B_Ga–Cu_Ga", "note": "Its own record has further notes.", "HSE06": 0.14, "HISS": 0.14, "r²SCAN": 0.14}, {"member": "B_Ga–Ga_As", "note": "Its own record has further notes.", "DD-r²SCAN": 0.48, "HISS": 0.74}]}, {"quantity": "the mean of the two charges' relaxation energies, in eV", "methods_and_checks": ["DFT, in supercells of 120 to 224 sites, with the screened hybrid HSE06, r²SCAN with 1/ε∞ of exact exchange (DD-r²SCAN), the middle-range hybrid HISS and plain r²SCAN. Each has its own band edges and its own curves, along the line between the two charges' minima. A small v is a vacancy. These missed their lab check: 20 in HSE06, mostly in GaN, were too large by 0.17 eV on average (53% of their mean), as an offset and not a factor, though changes within a host were good to 28%."], "members": [{"member": "B_Ga–v_As", "note": "Its own record has further notes."}, {"member": "B_Ga–v_Ga", "note": "Its own record has further notes. r²SCAN's rests on an extended curve."}, {"member": "B_Ga–Cu_Ga", "note": "Its own record has further notes."}, {"member": "B_Ga–Ga_As", "note": "Its own record has further notes."}]}, {"quantity": "the classical barrier to capturing an electron, in eV, where the level is in the gap and the curves give one under 2.5", "methods_and_checks": ["DFT, in supercells of 120 to 224 sites, with the screened hybrid HSE06, r²SCAN with 1/ε∞ of exact exchange (DD-r²SCAN), the middle-range hybrid HISS and plain r²SCAN. Each has its own band edges and its own curves, along the line between the two charges' minima. A small v is a vacancy. These missed their lab check: half of 16 in HSE06 were 0.12 to 2.3 eV where the measured activation energy is under 0.09, so a high one doesn't show that the real capture is slow."], "members": [{"member": "B_Ga–v_As", "note": "Its own record has further notes.", "HSE06": 0.01, "DD-r²SCAN": 0.01, "HISS": 0.0}, {"member": "B_Ga–v_Ga", "note": "Its own record has further notes. HSE06's and DD-r²SCAN's rest on an extended curve."}, {"member": "B_Ga–Cu_Ga", "note": "Its own record has further notes. HSE06's is over 2.5."}, {"member": "B_Ga–Ga_As", "note": "Its own record has further notes. HSE06's, DD-r²SCAN's and HISS's rest on an extended curve."}]}, {"quantity": "the classical barrier to capturing a hole, in eV, where the level is in the gap and the curves give one under 2.5", "methods_and_checks": ["DFT, in supercells of 120 to 224 sites, with the screened hybrid HSE06, r²SCAN with 1/ε∞ of exact exchange (DD-r²SCAN), the middle-range hybrid HISS and plain r²SCAN. Each has its own band edges and its own curves, along the line between the two charges' minima. A small v is a vacancy. These missed their lab check: half of 16 in HSE06 were 0.12 to 2.3 eV where the measured activation energy is under 0.09, so a high one doesn't show that the real capture is slow."], "members": [{"member": "B_Ga–v_As", "note": "Its own record has further notes. r²SCAN's rests on an extended curve. In DD-r²SCAN and HISS the carrier moves to other atoms on the way to the valence band, and the curves follow it."}, {"member": "B_Ga–v_Ga", "note": "Its own record has further notes. DD-r²SCAN's rests on an extended curve.", "HSE06": 0.0, "DD-r²SCAN": 0.0}, {"member": "B_Ga–Cu_Ga", "note": "Its own record has further notes. HSE06's and HISS's rest on an extended curve.", "HSE06": 0.06}, {"member": "B_Ga–Ga_As", "note": "Its own record has further notes. HSE06's is 0.2 to 0.3, by where the extension begins. r²SCAN's rests on an extended curve."}]}]}